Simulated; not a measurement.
{"formula": "Cu2Au6Zn", "space_group": "C2/m", "property": "Bader charges", "method": {"name": "r²SCAN, with Bader's analysis of the density", "program": "our DFT code", "known_error": "In our tests on over 100 crystals, our DFT code's and VASP's mean charges of an element differed by 0.01 e in the median, and by about 0.3 e at most, in perchlorates, where our DFT code's match a calculation with all the electrons."}, "notes": ["Sites are numbered by element in the order of the structure's list, and are given only where an element's atoms differ by 0.05 e or more.", "A Bader charge is not an oxidation state: in a salt it's usually smaller, and in an alloy it also counts how the atoms share the space.", "Our own script averages the atoms' charges, and gives any maximum of the density on a bond between two like atoms of a non-metal or metalloid to those atoms.", "Electrons between the atoms, as in an electride, count as an atom's unless the density has a maximum there.", "The values leave out spin–orbit coupling."], "caution": "The crystal's structure or ground state is in some doubt; see the notes after the results.", "structure": {"cell": {"a": 8.674, "b": 4.048, "c": 8.387, "beta": 104.08}, "sites": [["Cu", "4i", 0.3231, 0, 0.7709], ["Au", "4i", 0.0032, 0, 0.314], ["Au", "4i", 0.3346, 0, 0.4428], ["Au", "4i", 0.3397, 0, 0.0976], ["Zn", "2a", 0, 0, 0]], "relaxed_in": "r²SCAN", "starting_structure": "a calculated one from the Alexandria database"}, "values": {"mean_charges_e": {"Cu": 0.38, "Au": -0.24, "Zn": 0.66}, "charges_of_unlike_sites_e": {"Au1": -0.23, "Au2": -0.13, "Au3": -0.35}, "mean_basin_volumes_Å3": {"Cu": 11.4, "Au": 18.1, "Zn": 11.1}}, "ground_state": {"method": "r²SCAN", "program": "our DFT code", "energy_above_hull_meV_per_atom": 13, "magnetic_order": "none"}, "notes_on_the_results": {"notes": ["The remaining notes are on the crystal's structure and ground state.", "The crystal lies 13 meV per atom above another structure of this formula, one built by analogy with a form of Pd₆Cu₂Zn, in space group Fmmm."]}, "run_times": {"this_property": ["Our DFT code, r²SCAN single point with Bader charges (9 atoms, 576 k-points): 21 s on 16 vCPUs (Intel Xeon)."]}}